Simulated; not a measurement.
{"formula": "PbTiO3", "space_group": "C2/c", "property": "point defect", "of": {"defect": "Nb on Ti's site", "site": ["Ti", "4e", 0, 0.6977, 0.25]}, "method": {"name": "r²SCAN supercell at one k-point, searched from several starting structures in PBEsol, relaxed in VASP, given its energies by single points in our DFT code, corrected for its size, and set against HSE06's band edges", "program": "VASP 6.6.1 for the supercells' structures, with our DFT code for their energies, our DFT code for the band edges and the permittivity, and pydefect 0.10.1 for the correction", "known_error": "Twenty donors' levels were 0.15 eV from measured ones on average, but the seven deeper than 0.1 eV were 0.4 off and the worst 1.4; formation energies were 0.5 eV off for Schottky and Frenkel pairs, nearly all in halides, and a like calculation of neutral oxygen vacancies was 0.8 eV off. All those tests but the oxygen vacancies' had VASP's energies for the supercells, and not our DFT code's. The cells weren't relaxed again in our DFT code, which would usually change the energies only slightly. A capture's relaxation and emission peak are more sensitive to that."}, "notes": ["Charges from +1 to −1 were calculated, in a supercell of 60 atoms whose images lie 9.5 Å apart. There, at one mean-value k-point, away from Γ, VASP relaxed twelve defect structures with PBEsol, and then, with r²SCAN, the best at each charge that the defect held. A relaxation stops, often at its first step in the second functional, once it is predicted to gain under 4 meV more in the first or 8 meV in the second, and that gain is counted. One that runs out of steps may have up to 50 meV left. The size correction (after Kumagai and Oba) uses a static permittivity of 22 to 56 by axis. Of two sites it is on the one that is lowest at a charge of +1, by 0.05 eV in PBEsol. Its other charges were started only there, and on another site its levels may differ.", "The remaining notes are on the crystal's structure and ground state.", "In a wide-gap oxide of Ti, V, Nb, Ta, Mo or W, the gap in r²SCAN is typically 0 to 15% below the measured edge of absorption, by our tests."], "caution": "Some of these results are doubtful; see the notes after them.", "values": {"host_band_gap_eV": 3.85, "stable_charges": [1, 0, -1], "transition_levels": [{"charges": "+1/0", "above_valence_band_eV": 3.28, "below_conduction_band_eV": 0.57, "kind": "electron localised at the defect"}, {"charges": "0/-1", "above_valence_band_eV": null, "below_conduction_band_eV": null}], "formation_energy_with_fermi_level_at_valence_band_top_eV": {"+1": -2.02, "0": 1.26, "-1": 5.02}, "formation_energy_with_fermi_level_in_mid_gap_eV": -0.09, "growth_for_these_energies": {"favours_the_defect": "most", "chemical_potentials_from_elements_at_0_K_eV": {"Nb": -4.46, "Ti": -5.1}, "in_equilibrium_with": ["the phases into which the crystal would decompose, in its place", "elemental Pb", "solid PbO from the Materials Project", "solid PbTi₃O₇ from the Materials Project", "solid Pb₁₄Nb₁₀O₃₉ from the Materials Project"]}, "unpaired_electrons": {"+1": 0, "0": 1, "-1": 0}, "capture_of_a_carrier": {"charge_before": 0, "captures": "hole", "zero_phonon_line_eV": 3.28, "relaxation_energy_eV": 0.84, "mean_phonon_energy_meV": 67, "huang_rhys_factor": 12.5, "classical_barrier_to_nonradiative_capture_eV": 1.78, "emission_peak_if_radiative_eV": 2.44, "emission_width_at_300_K_eV": 0.6}}, "structure": {"cell": {"a": 10.282, "b": 11.968, "c": 5.163, "beta": 88.39}, "sites": [["Pb", "8f", 0.1973, 0.1523, 0.2499], ["Ti", "4e", 0, 0.4304, 0.25], ["Ti", "4e", 0, 0.6977, 0.25], ["O", "8f", 0.0962, 0.4388, 0.9158], ["O", "8f", 0.102, 0.323, 0.4198], ["O", "8f", 0.1381, 0.2159, 0.8516]], "relaxed_in": "r²SCAN", "starting_structure": "a calculated one from the Alexandria database"}, "ground_state": {"method": "r²SCAN", "program": "our DFT code", "energy_above_hull_meV_per_atom": 44, "magnetic_order": "none"}, "notes_on_the_results": {"notes": ["Aligned by the mean electrostatic potential, HSE06's valence-band top lies 0.45 eV below r²SCAN's, and its conduction-band bottom 0.42 eV above r²SCAN's, whose gap is 2.99 eV with the supercell's settings. These values leave out spin–orbit coupling, which narrows the ground state's gap by 0.09 eV. Unless it is said below, a deep level stays put while those edges move, so its depth changes by that edge's shift.", "The formation energies and levels are from single points in our DFT code with r²SCAN, at the same k-point, on the structures that VASP relaxed: the perfect cell's and the defect's at charges of +1, 0 and −1, and also as the trapped electron distorts it. The elements' energies are our DFT code's too, as the chemical potentials are. The structures, the spins, the orbitals that decide which states count and the relaxation that follows a capture are VASP's. So are r²SCAN's own gap and band edges above, and the energy by which the perfect crystal traps a carrier, which therefore compares only roughly with the energies here.", "At the level (+1/0) the electron is localised on a single Ti (one with 6 O neighbours). Its energy is taken from the orbital that it fills, in the distorted cell with that orbital empty, since r²SCAN would spread it out, and moves with the conduction-band bottom from r²SCAN to HSE06. The level (0/−1) isn't settled, since if the localised electron comes out too deep, it comes out too near the conduction band. The crossing (+1/−1) doesn't depend on that, and lies 3.52 eV above the valence-band top.", "At a charge of +1, it has 6 O at 1.90 to 2.15 Å, where Ti had 6 O at 1.84 to 2.10 Å. At a charge of −1, it has 6 O at 1.89 to 2.20 Å, where Ti had 6 O at 1.84 to 2.10 Å. At a charge of 0 the defect has the localised electron. 57% of its orbital is on one Ti, with 20% on one Nb nearby. The Ti's 6 bonds to O, of 1.89 to 2.05 Å, lengthen by between 0.01 and 0.10 Å.", "These energies put the crystal 17 meV per atom above its competing phases of other formulas, which is within the functional's error, so it is taken as level with them, which narrows the chemical potentials' range or fixes them.", "At a charge of 0 the defect can capture a hole from the valence-band top, which frees 3.28 eV. The atoms then move, by 2.1 amu^½ Å in mass-weighted distance, and give 0.84 eV to phonons, so the emission peaks at 2.44 eV. Of that relaxation, 0.32 eV is the correction for the cell's size, mostly for the ions' polarisation beyond it. The motion and its forces are only those within the cell. By the forces that set off that motion, the phonons' mean energy is 67 meV, and so the Huang–Rhys factor is 13. That makes the band 0.56 eV wide at half its height in the cold, and 0.60 eV at 300 K. The two states' parabolas cross 1.8 eV up, which is the classical barrier to capture without light. Any error in HSE06's gap passes into these energies. Stiff modes rule the phonons' mean energy, so the Huang–Rhys factor is a lower bound. This isn't the light of a transition within Nb's own d or f shells, which wasn't calculated. The hole is taken from its band's edge, though by this method it first traps itself in this crystal, by 0.37 eV, which would lower the zero-phonon line by as much. In our tests in GaN, this method's emission peaks were 0.15 to 0.9 eV too low.", "Where Nb has a partly filled d or f shell, its levels are less sure, since r²SCAN misplaces such a shell. At a charge of −1 the extra electrons spread widely from each of the search's usual starting structures that settled in PBEsol, whose conduction band lies too low. So four distorted starting structures were relaxed again at a k-point where that band lies 0.08 eV higher. The lowest structure that kept those electrons localised was relaxed in r²SCAN at the usual k-point, and kept them there too.", "By this method an electron also traps itself in the perfect crystal, by 0.45 eV, so no more than the rest of its depth binds it to the defect.", "These numbers aren't settled, and are only for information. Counted from the valence-band top, the runs put the level (0/−1) at 3.75 eV.", "O₂ is taken as no richer than at 1000 K and 1 bar, and all else is at 0 K. With the Fermi level less than 2.02 eV above the valence-band top its energy is below zero, so it would form until it had pushed the Fermi level back.", "The charge 0 is stable by only 0.24 eV, which is within this method's error, so it may not be stable at all. Each charge's spin was chosen at a k-point that splits degenerate levels, and in PBEsol unless another came close there, so a higher one may be the true one. Only the nearest neighbours are listed, so longer bonds may be left out. In such a compound of Pb and Ti, HSE06's gap may be too wide as well as too narrow, and the levels' depths err with it. The edges' error also passes into the formation energies of charged states, and of those with a shallow or localised carrier.", "The remaining notes are on the crystal's structure and ground state.", "The crystal's relaxation moved far from the starting structure.", "The crystal lies 44 meV per atom above another structure of this formula, a measured one (COD 2107521) in space group P4mm."]}, "run_times": {"this_property": ["Our DFT code, r²SCAN single point (20 atoms, 30 k-points): 6 s on 4 vCPUs (AMD EPYC).", "Our DFT code, HSE06 single point with band energies (20 atoms, 16 k-points, bands at 3 k-points): 80 s on 16 vCPUs (Intel Xeon).", "Our DFT code, r²SCAN single point with band energies (20 atoms, 54 k-points, bands at 4 k-points): 16 s on 4 vCPUs (Intel Xeon).", "Our DFT code, r²SCAN DFPT Γ-point phonons, permittivity and Born charges with their ground state (20 atoms, 30 k-points, further k-points of its own for the field's response): 29 s on 16 vCPUs (AMD EPYC).", "pydefect, finite-size charge corrections, 20 runs: 2 to 3 s each on 4 vCPUs, summing to 45 s.", "Our DFT code, r²SCAN single point, 5 runs (60 atoms, 1 k-point): from 15 s (charged cell) to 79 s on 4 vCPUs (Intel Xeon), summing to 3.2 min.", "Our DFT code, r²SCAN single point with band energies (20 atoms, 54 k-points, bands at 13 k-points): 14 s on 4 vCPUs (Intel Xeon).", "Its runs, timed or not, include those on the perfect crystal, and any on an element, but not those behind its hull of competing phases."]}}